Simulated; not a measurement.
{"material": "amorphous SiO₂/largely crystalline HfO₂ with an oxide layer of 50% Dy and 50% Y", "family": "dipole layers between amorphous silica and largely crystalline hafnia", "design": {"dopant": "Dy", "codopant": "Y", "share": 50}, "added_cations_1e14_per_cm2": {"Dy": 3.63, "Y": 3.63}, "method": "Learned potentials made this structure. NEP89 quenched the two films, and PET-MAD relaxed them, and then, with every mass set to 25 u, melted the middle of the stack at 5000 K, held it at 3200 K for 4.5 ps, cooled it to 1400 K in 9 ps and then to 100 K, and relaxed it. r²SCAN in our DFT code at 500 eV (PAW, Γ point, dipole correction) then relaxed it for up to 12 steps, towards 0.12 eV/Å. Atoms tagged 0 stayed where the potentials put them, and those tagged 2 moved as one body. The undoped stacks' and crystalline oxides' values were calculated beforehand in our DFT code, with the same PAW files. A threshold shift is the vacuum step of a blank, which is the same stack with a layer of HfO₂, less this stack's. The learned potential is poor for open 4f shells, so it melted Y in place of Dy, and only the DFT relaxation tells the two apart. There Dy is trivalent, with its 4f electrons held in the core, so their levels are left out of the gap.", "check_against_measurements": "This method missed its check: for six elements, differences between mean shifts were 0.32 V off, where 0.25 was allowed and predicting no change gives 0.44. That supports a large change's direction, and not its size. The other quantities are unchecked. Measured with Dy alone, in other stacks: about −0.25 V from a 1 nm cap, of which an unknown share reached the interface (Van Elshocht et al., Journal of Vacuum Science and Technology B 27, 209, 2009). Measured with Y alone, in other stacks: −0.14 V for 0.1 nm of its oxide, and −0.22 V for 0.7 nm (Zheng et al., IEEE Transactions on Electron Devices, 2022).", "limits": "There is no silicon channel, gate metal or fixed charge, and the layer was put at the interface by hand. The potentials have no explicit long-range electrostatics. PET-MAD's energies favour large dipoles more than r²SCAN's do, so it probably exaggerates differences between layers. The slab's free faces can set its gap. The melt's height is fixed by an assumed volume for each oxide, which the added thickness mostly repeats.", "note": "This is one small glass. Its step scatters from glass to glass by 0.6 to 1.2 V, depending on the layer, so only the mean of many is a prediction. A state's shares are as our DFT code divides it among the atoms, and another division would give other shares.", "caution": "Some of these results are doubtful; see the notes after them.", "zero_of_the_shifts": "The blank only adds HfO₂ to HfO₂, which should shift nothing, yet its vacuum step lies 0.26 ± 0.05 V from that of the stack with no layer, for an unknown cause. So the zero of these shifts is unsure by about that much, and those from the blank were mostly more negative than the measured ones.", "threshold_shift_of_all_cells_V": {"mean": -0.301, "standard_error": 0.07, "cells": 128, "mean_from_the_stack_with_no_layer": -0.036}, "r2SCAN": {"vacuum_step_hafnia_less_silica_eV": -1.437, "slab_gap_eV": 4.385, "highest_filled_state_shares": {"O": 0.95, "Si": 0.0, "Hf": 0.05, "Dy": 0.0, "Y": 0.0}, "lowest_empty_state_shares": {"O": 0.57, "Si": 0.01, "Hf": 0.28, "Dy": 0.04, "Y": 0.09}, "threshold_shift_V": -0.388, "largest_force_left_eV_per_angstrom": 0.688, "dopants": {"Dy": {"effective_coordination_number": 4.81, "oxygen_bond_angstrom": 2.224, "share_of_its_oxygens_on_Si": 0.76, "share_of_its_oxygens_on_Hf": 0.47}, "Y": {"effective_coordination_number": 5.81, "oxygen_bond_angstrom": 2.294, "share_of_its_oxygens_on_Si": 0.29, "share_of_its_oxygens_on_Hf": 0.81}}, "Si_O_Si_bridges": 38, "oxygens_on_one_Si": 20, "O_O_bonds": 0}, "structure_from_the_learned_potentials": {"cell_angstrom": [10.5, 10.5, 29.0], "elements": "O Si O O O O O O Si Si O O O Si O O O Si O O Si O O O Si Si O Si Si Si Si O O O O O O Si Si O Si O Si O O O O O Si Si O O O Si O O O Si O O Si O Si O O Si Si O O O O O Hf O O O Hf O O O O O O O O O Hf O Hf O O O O O O O Hf O O O O O Hf O Hf O O O Hf O Hf Hf Hf O O O Hf O Hf Hf O O O Hf Hf O Hf O Hf O O Hf O O O Hf O Hf Hf Hf O Hf O O O O Dy Dy Dy O Y O O Y O Y Dy O O O O O Y O", "tags": "11000011000111110101000110110001100010001001010111000100100101010110100021211122221122221212212211122111121222221212111121122122212211111212211111111111111111111111", "positions_angstrom": [[0.455, 4.155, 11.897], [0.69, 1.267, 9.116], [7.84, 9.416, 5.541], [8.157, 5.403, 7.33], [1.144, 0.239, 5.788], [3.814, 4.537, 5.528], [3.445, 10.475, 12.087], [6.515, 0.863, 9.676], [5.002, 1.686, 6.063], [2.759, 5.348, 6.491], [5.724, 2.92, 5.318], [3.578, 7.105, 14.992], [4.274, 9.96, 9.638], [2.979, 9.992, 10.599], [9.233, 4.971, 9.736], [6.134, 8.781, 14.848], [7.448, 3.324, 8.839], [10.155, 5.301, 11.048], [1.737, 1.59, 7.91], [2.224, 8.567, 10.612], [8.158, 5.497, 5.703], [0.932, 2.723, 5.59], [3.029, 6.828, 5.91], [0.826, 6.325, 10.531], [0.784, 7.901, 10.964], [9.995, 9.21, 8.593], [10.041, 8.568, 10.071], [2.467, 5.966, 15.2], [6.322, 9.556, 6.107], [4.019, 7.942, 6.525], [8.679, 4.283, 8.381], [5.398, 5.773, 9.831], [9.152, 6.084, 12.048], [1.177, 5.092, 6.39], [6.14, 9.698, 7.725], [0.122, 8.522, 5.545], [1.219, 5.966, 14.178], [4.744, 5.787, 8.387], [5.435, 4.437, 5.772], [9.903, 0.354, 8.643], [7.743, 8.547, 14.807], [5.652, 0.36, 5.447], [0.051, 3.935, 6.168], [8.228, 7.206, 15.617], [9.838, 3.474, 7.562], [5.228, 3.14, 10.092], [8.956, 8.503, 7.581], [1.846, 0.617, 10.174], [3.156, 0.503, 15.993], [6.178, 2.311, 9.019], [4.578, 7.365, 7.962], [5.369, 8.294, 5.693], [9.338, 4.465, 5.214], [3.313, 1.021, 13.32], [8.583, 6.984, 5.303], [2.973, 9.179, 6.435], [0.328, 2.592, 9.869], [1.333, 9.26, 6.392], [5.412, 1.902, 7.609], [3.602, 4.586, 11.408], [9.041, 8.372, 5.959], [6.578, 8.694, 10.242], [1.845, 1.586, 6.29], [2.362, 0.395, 14.563], [5.596, 4.886, 7.334], [5.132, 4.578, 10.989], [5.911, 9.85, 9.351], [3.397, 1.702, 5.881], [2.372, 2.279, 12.859], [3.217, 5.222, 8.074], [0.969, 8.95, 7.948], [6.674, 5.241, 5.073], [6.441, 7.744, 23.5], [0.025, 8.486, 15.129], [10.397, 6.006, 23.874], [6.905, 2.864, 15.681], [8.804, 3.487, 15.923], [9.138, 2.481, 20.301], [2.339, 9.502, 23.921], [5.144, 9.493, 23.87], [2.658, 4.246, 22.097], [10.438, 4.257, 21.91], [6.773, 9.675, 19.955], [6.58, 8.177, 17.651], [2.34, 5.996, 23.915], [7.914, 0.747, 22.109], [6.44, 0.745, 23.497], [7.586, 9.498, 23.927], [9.908, 4.216, 19.56], [10.444, 0.749, 21.913], [1.992, 5.984, 16.748], [10.39, 2.509, 23.864], [2.664, 0.747, 22.106], [4.303, 9.877, 16.19], [5.194, 7.739, 21.912], [7.916, 7.752, 22.116], [7.988, 9.6, 18.364], [5.874, 5.926, 16.342], [6.751, 0.556, 17.776], [5.187, 4.243, 21.904], [2.334, 2.501, 23.916], [4.003, 9.328, 20.309], [5.686, 0.934, 19.708], [9.455, 9.493, 20.153], [2.644, 6.164, 18.593], [10.446, 7.763, 21.921], [3.932, 4.327, 18.12], [7.91, 4.253, 22.104], [3.778, 5.996, 22.387], [7.581, 2.498, 23.915], [9.028, 6.002, 22.4], [1.19, 4.25, 23.494], [9.987, 7.06, 13.93], [5.193, 0.74, 21.909], [0.941, 5.574, 19.442], [5.143, 5.989, 23.866], [7.623, 6.362, 17.447], [1.723, 0.432, 19.623], [10.288, 7.552, 19.798], [4.964, 7.82, 16.18], [5.139, 2.497, 23.863], [9.096, 5.98, 20.306], [9.02, 7.703, 18.24], [1.196, 7.752, 23.504], [1.19, 0.75, 23.498], [6.499, 5.781, 19.092], [3.779, 9.497, 22.392], [7.586, 5.994, 23.925], [9.024, 2.502, 22.39], [8.146, 8.147, 13.291], [10.396, 9.51, 23.885], [3.774, 2.497, 22.386], [4.178, 0.636, 18.507], [6.462, 2.742, 19.452], [3.995, 2.586, 20.274], [2.873, 9.575, 18.718], [3.678, 2.011, 16.376], [6.436, 4.246, 23.492], [10.349, 0.932, 19.695], [9.032, 9.502, 22.404], [2.664, 7.749, 22.109], [5.27, 4.259, 19.777], [0.642, 2.774, 18.798], [3.963, 6.002, 20.219], [8.221, 9.995, 15.452], [3.936, 7.764, 18.01], [7.208, 7.017, 11.509], [2.188, 3.11, 10.848], [0.956, 3.719, 13.985], [1.95, 0.131, 17.031], [6.202, 0.622, 15.622], [1.57, 8.001, 19.004], [6.24, 5.089, 12.026], [2.754, 2.316, 18.501], [9.631, 0.286, 17.9], [4.862, 3.913, 15.957], [10.496, 10.456, 15.81], [3.032, 4.445, 14.924], [10.23, 2.234, 15.35], [8.868, 4.577, 17.696], [4.733, 1.307, 14.024], [9.438, 4.79, 14.684], [5.528, 7.762, 19.754], [0.433, 8.087, 12.499]]}, "structure_after_r2SCAN": {"cell_angstrom": [10.5, 10.5, 29.0], "elements": "O Si O O O O O O Si Si O O O Si O O O Si O O Si O O O Si Si O Si Si Si Si O O O O O O Si Si O Si O Si O O O O O Si Si O O O Si O O O Si O O Si O Si O O Si Si O O O O O Hf O O O Hf O O O O O O O O O Hf O Hf O O O O O O O Hf O O O O O Hf O Hf O O O Hf O Hf Hf Hf O O O Hf O Hf Hf O O O Hf Hf O Hf O Hf O O Hf O O O Hf O Hf Hf Hf O Hf O O O O Dy Dy Dy O Y O O Y O Y Dy O O O O O Y O", "tags": "11000011000111110101000110110001100010001001010111000100100101010110100021211122221122221212212211122111121222221212111121122122212211111212211111111111111111111111", "positions_angstrom": [[-0.001, 4.193, 11.979], [0.663, 1.305, 9.092], [7.84, 9.416, 5.541], [8.157, 5.403, 7.33], [1.144, 0.239, 5.788], [3.814, 4.537, 5.528], [3.248, 10.662, 12.19], [6.541, 0.838, 9.662], [5.002, 1.686, 6.063], [2.759, 5.348, 6.491], [5.724, 2.92, 5.318], [2.569, 6.84, 15.198], [4.229, 10.052, 9.746], [2.91, 10.106, 10.683], [9.211, 5.059, 9.684], [5.309, 8.334, 14.946], [7.448, 3.324, 8.839], [9.941, 5.429, 11.074], [1.737, 1.59, 7.91], [2.184, 8.652, 10.741], [8.158, 5.497, 5.703], [0.932, 2.723, 5.59], [3.029, 6.828, 5.91], [0.748, 6.383, 10.76], [0.728, 7.995, 11.037], [9.995, 9.21, 8.593], [10.04, 8.607, 10.079], [1.477, 5.69, 15.403], [6.322, 9.556, 6.107], [4.019, 7.942, 6.525], [8.679, 4.283, 8.381], [5.294, 5.726, 9.879], [8.86, 6.311, 11.908], [1.177, 5.092, 6.39], [6.14, 9.698, 7.725], [0.122, 8.522, 5.545], [0.239, 5.772, 14.349], [4.744, 5.787, 8.387], [5.435, 4.437, 5.772], [9.903, 0.354, 8.643], [6.923, 8.12, 15.034], [5.652, 0.36, 5.447], [0.051, 3.935, 6.168], [7.296, 6.818, 15.891], [9.838, 3.474, 7.562], [5.244, 3.08, 10.069], [8.956, 8.503, 7.581], [1.763, 0.692, 10.216], [2.29, 0.161, 16.095], [6.194, 2.286, 9.007], [4.578, 7.365, 7.962], [5.369, 8.294, 5.693], [9.338, 4.465, 5.214], [2.708, 1.012, 13.5], [8.583, 6.984, 5.303], [2.973, 9.179, 6.435], [0.202, 2.62, 9.812], [1.333, 9.26, 6.392], [5.412, 1.902, 7.609], [3.486, 4.393, 11.388], [9.041, 8.372, 5.959], [6.443, 8.67, 10.251], [1.845, 1.586, 6.29], [1.788, 0.111, 14.552], [5.596, 4.886, 7.334], [5.014, 4.441, 10.975], [5.856, 9.862, 9.353], [3.397, 1.702, 5.881], [1.646, 2.168, 13.054], [3.217, 5.222, 8.074], [0.969, 8.95, 7.948], [6.674, 5.241, 5.073], [5.354, 7.418, 23.662], [-0.714, 8.433, 15.241], [9.31, 5.679, 24.036], [6.077, 2.485, 15.911], [7.945, 3.123, 16.129], [8.078, 2.173, 20.473], [1.252, 9.176, 24.083], [4.057, 9.167, 24.032], [1.57, 3.92, 22.259], [9.351, 3.931, 22.072], [5.692, 9.33, 20.152], [5.549, 7.828, 17.844], [1.252, 5.67, 24.077], [6.826, 0.421, 22.271], [5.352, 0.419, 23.659], [6.498, 9.172, 24.088], [8.871, 3.901, 19.74], [9.357, 0.422, 22.075], [0.9, 5.662, 16.904], [9.302, 2.183, 24.026], [1.576, 0.42, 22.268], [3.511, 9.607, 16.263], [4.107, 7.412, 22.074], [6.829, 7.425, 22.278], [6.946, 9.239, 18.606], [4.873, 5.559, 16.479], [5.744, 0.209, 17.97], [4.1, 3.917, 22.066], [1.246, 2.175, 24.078], [2.932, 9.019, 20.464], [4.59, 0.592, 19.878], [8.395, 9.174, 20.338], [1.61, 5.834, 18.733], [9.359, 7.436, 22.083], [2.826, 4.023, 18.303], [6.823, 3.926, 22.266], [2.69, 5.67, 22.549], [6.493, 2.172, 24.077], [7.941, 5.675, 22.562], [0.103, 3.924, 23.655], [9.585, 7.323, 13.725], [4.106, 0.414, 22.071], [-0.103, 5.278, 19.614], [4.055, 5.663, 24.028], [6.604, 5.989, 17.625], [0.661, 0.117, 19.69], [9.257, 7.206, 19.974], [4.054, 7.483, 16.312], [4.051, 2.17, 24.024], [8.035, 5.653, 20.475], [7.979, 7.376, 18.449], [0.108, 7.425, 23.666], [0.103, 0.424, 23.66], [5.421, 5.439, 19.271], [2.692, 9.171, 22.554], [6.498, 5.668, 24.086], [7.936, 2.176, 22.552], [7.538, 7.919, 13.522], [9.308, 9.183, 24.046], [2.687, 2.171, 22.548], [3.138, 0.293, 18.616], [5.364, 2.395, 19.636], [2.907, 2.232, 20.435], [1.825, 9.229, 18.861], [2.651, 1.698, 16.53], [5.348, 3.92, 23.654], [9.303, 0.629, 19.901], [7.945, 9.176, 22.566], [1.577, 7.423, 22.27], [4.175, 3.93, 19.915], [-0.415, 2.454, 18.968], [2.89, 5.692, 20.389], [7.326, 9.581, 15.73], [2.906, 7.447, 18.129], [6.787, 6.957, 11.569], [1.785, 3.143, 11.147], [-0.031, 3.495, 14.097], [1.058, -0.287, 17.055], [5.414, 0.294, 15.834], [0.514, 7.683, 19.143], [6.07, 4.948, 12.058], [1.709, 2.006, 18.625], [8.556, -0.003, 18.134], [3.932, 3.42, 15.895], [9.477, 10.283, 16.169], [2.018, 4.18, 15.068], [9.424, 1.896, 15.568], [7.893, 4.285, 17.868], [3.998, 1.533, 14.343], [8.49, 4.231, 14.724], [4.454, 7.415, 19.914], [0.286, 8.305, 12.551]]}, "notes_on_the_results": {"known_limit": "Where our DFT code holds a lanthanide's 4f shell in the core, it uses pslibrary's PAW files with an added f projector. That projector was set by agreement with VASP, so a repeat in VASP isn't wholly independent. "}, "run_times": ["melt and quench of 2 cells with the learned potential PET-MAD, 64 runs (164 atoms): 2,441 to 5,552 s each on 4 vCPUs (AMD EPYC, Intel Xeon).", "r²SCAN relaxation in our DFT code, 128 runs (164 atoms): 108 to 2,228 s each on 16 vCPUs (AMD EPYC, Intel Xeon).", "HSE06 single point in our DFT code, 4 runs (164 atoms): 458 to 1,429 s each on 16 vCPUs (AMD EPYC, Intel Xeon)."]}